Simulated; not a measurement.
{"formula": "LaSiBO5", "space_group": "P3_1", "property": "relaxed structure and formation energy", "method": {"name": "r²SCAN", "program": "dft", "known_error": "On oxides and halides in our tests, it missed measured formation enthalpies by 0.07 eV per atom and volumes by 1% on average. Its competing phases and elements may have used any of our builds. Put on one zero, their energies agreed within 0.13 meV per atom in nine of ten, but about one magnetic run in fifty ended in another state."}, "notes": ["A learned potential took the relaxation's first steps, and DFT finished it. No distortion of lower symmetry was looked for, except any that an order of spins or orbitals brings, so the crystal may be unstable against one.", "The hull is built from a list of measured and predicted phases of these elements, in the same method. Most of those were relaxed by a learned potential and then loosely by DFT, which in a few left the potential's cell as it was.", "A label such as O1 counts that element's sites, in the structure's order.", "The gap in r²SCAN is typically 20 to 30% too narrow, by our tests."], "caution": "Some of these results are doubtful; see the notes after them.", "values": {"formation_energy_eV_per_atom": -3.249, "energy_above_hull_meV_per_atom": 0, "cohesive_energy_eV_per_atom": 6.87, "band_gap_eV": 5.19, "gap_is_direct": false, "least_direct_gap_eV": 5.22, "density_g_per_cm3": 4.64, "volume_Å3_per_atom": 11.54, "magnetic_order": "none", "dimensions_of_bonding": 3, "is_polar": true, "nearest_neighbours_Å": {"B–O": 1.44, "Si–O": 1.6, "La–O": 2.41}, "neighbours": {"La": "9 O at 2.41 to 2.77 Å [1 more O at 3.34 Å]", "Si": "4 O (2 at 1.60 and 2 at 1.66 Å) [SiO₄ tetrahedron, angles 102 to 118°]", "B": "4 O at 1.44 to 1.51 Å", "O1": "2 B at 1.44 and 1.45 Å (127° apart) and 1 La at 2.59 Å", "O2 and O5": "1 Si at 1.60 Å and 2 La at 2.41 to 2.58 Å", "O3 and O4": "1 B at 1.50 to 1.51 Å, 1 Si at 1.66 Å (B–O–Si 125 to 126°) and 2 La at 2.62 to 2.77 Å"}, "shortest_distances_of_other_pairs_Å": {"La–Si": 3.36}, "lowest_mixture_of_other_formulas": [{"formula": "La3Si2O7(BO3)", "space_group": "Pbca", "share_of_atoms": 0.526, "formation_energy_eV_per_atom": -3.447, "structure_is_from": "the Materials Project"}, {"formula": "La4B14O27", "space_group": "C2/c", "share_of_atoms": 0.296, "formation_energy_eV_per_atom": -2.945, "structure_is_from": "the Materials Project"}, {"formula": "SiO2", "space_group": "P3_221", "share_of_atoms": 0.178, "formation_energy_eV_per_atom": -3.021, "structure_is_from": "the Materials Project"}], "energy_above_that_mixture_meV_per_atom": -26}, "measured": ["Measured at an unlisted temperature: a = 6.815 Å and c = 6.758 Å (Kristallografiya 38, 61, 1993; COD 1511205). The relaxed volume is 1.9% larger. In the measured cell, the relaxed fractional coordinates put the farthest atom 0.41 Å from its measured place.", "Measured: volume 11.33 Å³/atom (diffraction)."], "structure": {"cell": {"a": 6.89, "c": 6.738}, "sites": [["La", "3a", -0.0008, 0.4093, 0], ["Si", "3a", -0.002, 0.4135, 0.5016], ["B", "3a", 0.1011, 0.1133, 0.3123], ["O", "3a", -0.0513, 0.9476, 0.4518], ["O", "3a", 0.1348, 0.6068, 0.6611], ["O", "3a", 0.1532, 0.3465, 0.361], ["O", "3a", 0.3324, 0.1414, 0.3137], ["O", "3a", 0.5458, 0.3987, 0.6716]], "relaxed_in": "r²SCAN", "before_relaxation": {"source": "a measured one from the Crystallography Open Database", "space_group": "P3_1", "cell": {"a": 6.815, "c": 6.758}, "sites": [["La", "3a", 0, 0.4018, 0], ["Si", "3a", 0.0001, 0.4168, 0.496], ["B", "3a", 0.107, 0.106, 0.3303], ["O", "3a", 0.0002, 0.9614, 0.4961], ["O", "3a", 0.1359, 0.6029, 0.6602], ["O", "3a", 0.1529, 0.3453, 0.3577], ["O", "3a", 0.3444, 0.1516, 0.3035], ["O", "3a", 0.5333, 0.3967, 0.6674]]}}, "notes_on_the_results": {"notes": ["The crystal's relaxation moved far from the starting structure.", "Through its 9 O, La shares edges with 4 La, 2 Si and 2 B, and corners with 4 Si and 2 B. Through its 4 O, Si shares edges with 2 La, and corners with 4 La and 2 B. Through its 4 O, B shares edges with 2 La, and corners with 2 La, 2 Si and 2 B (B–O–B 127°).", "The formation energy is relative to double hcp La, diamond Si, α-rhombohedral B and O₂ molecules.", "Another structure of this formula, one from the Materials Project in space group P3_121, lies 1 meV per atom above the crystal, which counts as a tie, and has nearly the same volume.", "The relaxed crystal is itself among the listed phases, one from the Materials Project, and the Materials Project or the COD lists a sample in its space group.", "No moments survive from a start with parallel spins.", "The band gap is indirect, from Γ to a point near k = (0, 0, 0.3). At their nearest, the two edges' k-points lie 0.28 Å⁻¹ apart. The least direct gap lies at Γ. Here k is in the reciprocal axes of the conventional cell."]}, "run_times": {"relaxation_and_ground_state": ["The learned potential PET-MAD, first guess at the structure, which DFT may not use (24 atoms): 14 s on 4 vCPUs (Intel Xeon).", "r²SCAN single point (24 atoms, 4×4×4 k-mesh, spin-polarised): 12 s on 4 vCPUs (AMD EPYC 9R05).", "r²SCAN single point (24 atoms, 150 k-points): 7 s on 16 vCPUs (AMD EPYC).", "r²SCAN relaxation (24 atoms, 4×4×4 k-mesh, 15 steps): 66 s on 4 vCPUs (Intel Xeon 6975P-C).", "r²SCAN single point with band energies, 2 runs (24 atoms, 4×4×4 k-mesh, bands at 49 k-points): 18 to 25 s each on 4 vCPUs (AMD EPYC 9R45).", "Together these used 11 vCPU-minutes."]}}